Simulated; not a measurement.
{"formula": "Ni5Si", "space_group": "C2/m", "property": "magnetic ground state among collinear orders", "method": {"name": "r²SCAN", "program": "dft", "known_error": "On metals of V to Ni other than oxides and halides in our tests, it told rightly whether a magnet has a net moment or is an antiferromagnet in 82 of 96, made strong magnets' net moments 14% too large on average, and gave moments to 13 of 22 that have no magnetic order. Its competing phases and elements may have used any of our builds. Put on one zero, their energies agreed within 0.13 meV per atom in nine of ten, but about one magnetic run in fifty ended in another state."}, "notes": ["The moments are spins alone, and a site's is that within a sphere whose radius is about 0.4 of its atom's shortest bond.", "A label such as Ni1 counts that element's sites, in the structure's order.", "Moments that are too large can reverse the polarisation's sign, as they do in iron.", "In our tests r²SCAN made most magnetic metals' net moments too large, a few by over half. A weak moment can be several times too large, and even a large one may not be real."], "caution": "Some of these results are doubtful; see the notes after them.", "values": {"magnetic_order": "ferromagnetic", "kind_of_order_is_decided_in_this_method": true, "net_moment_μB_per_formula_unit": 1.71, "magnetisation_T": 0.32, "site_moments_μB": {"Ni1": 0.48, "Ni2": 0.3, "Ni3": 0.42}, "spin_polarisation_at_fermi_level_percent": -52, "list_of_orders": [{"order": "parallel spins", "energy_meV_per_magnetic_atom": 0}, {"order": "spins opposed in none of the Ni1–Ni3 pairs at 2.44 Å, none at 2.48 Å, all of the Ni3–Ni3 pairs at 3.43 Å and none of the Ni1–Ni1 pairs at 3.49 Å (0.4 μB on only 3/5 of the Ni)", "energy_meV_per_magnetic_atom": 7.7}, {"order": "spins opposed in none of the Ni1–Ni3 pairs at 2.44 Å, all at 2.48 Å, all of the Ni3–Ni3 pairs at 3.43 Å and none of the Ni1–Ni1 pairs at 3.49 Å (0.2 μB on only 1/5 of the Ni)", "energy_meV_per_magnetic_atom": 13.1}]}, "structure": {"cell": {"a": 7.7, "b": 3.495, "c": 4.891, "beta": 107.78}, "sites": [["Ni", "2a", 0, 0, 0], ["Ni", "4i", 0.3318, 0, 0.6653], ["Ni", "4i", 0.3378, 0, 0.1698], ["Si", "2c", 0, 0, 0.5]], "relaxed_in": "r²SCAN", "starting_structure": "a calculated one from the Alexandria database"}, "ground_state": {"method": "r²SCAN", "program": "dft", "energy_above_hull_meV_per_atom": 38}, "notes_on_the_results": {"notes": ["By their coarse meshes of k-points, the list's energies can be several meV off.", "The polarisation is averaged over about 0.1 eV, and is negative since it favours the minority spin.", "Another structure of this formula, one from Alexandria in space group Cmmm, lies 9 meV per atom below the crystal.", "DFT often gives a metal weak moments that the real one lacks, so this one's may not be real.", "This is the lowest state found from 27 collinear starts. The list's distances and energies, per Ni, are from rougher runs with fewer k-points, on the structure relaxed from parallel spins. With the two compared states relaxed and with the full k-points, the best other state lies 6.4 meV per Ni higher. The list leaves out further states, from +14.0 up."]}}